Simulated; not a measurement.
{"formula": "NdPdSn", "space_group": "Pnma", "property": "relaxed structure and formation energy", "method": {"name": "r²SCAN", "program": "our DFT code", "known_error": "On compounds of trivalent lanthanides with 4f in the core in our tests, it missed measured volumes by 1.5% and five formation enthalpies by 0.1 eV per atom on average. Its competing phases and elements may have used any of our builds. Put on one zero, their energies agreed within 0.13 meV per atom in nine of ten, but about one magnetic run in fifty ended in another state."}, "notes": ["A learned potential took the relaxation's first steps, and DFT finished it. No distortion of lower symmetry was looked for, except any that an order of spins or orbitals brings, so the crystal may be unstable against one.", "The values with spin–orbit coupling rest on a further run, with no atom moved. All the others leave it out. The coupling's change in the states at the Fermi level is from a coarse mesh of k-points, which in our tests left it up to 0.06 per eV per atom off.", "The hull is built from a list of measured and predicted phases of these elements, in the same method. Most of those were relaxed by a learned potential and then loosely by DFT, which in a few left the potential's cell as it was.", "The states at the Fermi level are averaged over about 0.1 eV.", "The formation energy is relative to double hcp Nd, fcc Pd (ferromagnetic in r²SCAN, unlike the real metal; the moments lower that metal by about 10 meV per Pd atom) and grey Sn.", "Nd is calculated as trivalent, with its 4f electrons held in the core, so their moment and levels are left out. Its PAW file is pslibrary's, regenerated with an added f projector that was set by agreement with VASP.", "Holding 4f in the core leaves false steps in formation energy from one lanthanide to the next. The energy above the hull mostly cancels these steps. r²SCAN puts grey tin, the reference for Sn, about 0.1 eV per atom too far below white tin, the metal (against the real difference in Mehl et al., arXiv:2010.07168). So a metal's formation energy can be about 0.1 eV too high for each Sn atom, as our fit to measured intermetallics also finds, with a wide scatter. That changes its energy above the hull only where elemental Sn is a competing phase. A frozen 4f shell overstates the lanthanides' contraction.", "Its values with spin–orbit coupling are our DFT code's without it, plus the changes that VASP finds in r²SCAN, since our DFT code can't add it with our PAW files that hold 4f electrons in the core."], "structure": {"cell": {"a": 7.511, "b": 4.703, "c": 7.987}, "sites": [["Nd", "4c", 0.0119, 0.25, 0.2034], ["Pd", "4c", 0.3015, 0.25, 0.9163], ["Sn", "4c", 0.19, 0.25, 0.588]], "relaxed_in": "r²SCAN", "before_relaxation": {"source": "a calculated one from the Materials Project", "space_group": "Pnma", "cell": {"a": 7.509, "b": 4.704, "c": 7.997}, "sites": [["Nd", "4c", 0.0115, 0.25, 0.2031], ["Pd", "4c", 0.3004, 0.25, 0.9159], ["Sn", "4c", 0.1893, 0.25, 0.5875]]}}, "values": {"formation_energy_eV_per_atom": -0.968, "energy_above_hull_meV_per_atom": 0, "band_gap_eV": 0.0, "states_at_fermi_level_per_eV_per_atom": 0.62, "unenhanced_sommerfeld_coefficient_mJ_per_K2_per_mol_of_atoms": 1.45, "density_g_per_cm3": 8.7, "volume_Å3_per_atom": 23.51, "magnetic_order_without_4f_moments": "none", "formation_energy_with_spin_orbit_eV_per_atom": -0.963, "band_gap_with_spin_orbit_eV": 0.0, "states_at_fermi_level_with_spin_orbit_per_eV_per_atom": 0.62, "dimensions_of_bonding": 3, "is_polar": false, "nearest_neighbours_Å": {"Pd–Sn": 2.72, "Nd–Pd": 3.16}, "neighbours": {"Nd": "6 Pd at 3.16 to 3.46 Å, 6 Sn at 3.26 to 3.38 Å and 2 Nd at 3.83 Å", "Pd": "4 Sn (2 at 2.72, 1 at 2.75 and 1 at 2.92 Å) and 6 Nd at 3.16 to 3.46 Å", "Sn": "4 Pd (2 at 2.72, 1 at 2.75 and 1 at 2.92 Å) and 6 Nd at 3.26 to 3.38 Å"}, "shortest_distances_of_other_pairs_Å": {"Sn–Sn": 3.96}, "lowest_mixture_of_other_formulas": [{"formula": "NdPd2Sn", "space_group": "Pnma", "share_of_atoms": 0.533, "formation_energy_eV_per_atom": -0.869, "structure_is_by_analogy": true}, {"formula": "Nd3PdSn3", "space_group": "C2/m", "share_of_atoms": 0.467, "formation_energy_eV_per_atom": -0.92, "structure_is_from": "Alexandria"}], "energy_above_that_mixture_meV_per_atom": -75}, "notes_on_the_results": {"notes": ["Another structure of this formula, one from the Materials Project in space group P-62m, lies 2 meV per atom above the crystal, which counts as a tie, and its volume is about 2% smaller.", "The relaxed crystal is itself among the listed phases, one from the Materials Project, and the Materials Project or the COD lists a sample in its space group.", "No lower state came from starting with parallel or opposed spins."]}, "run_times": {"relaxation_and_ground_state": ["The learned potential PET-OMat, first guess at the structure, which DFT may not use (12 atoms): 13 s on 4 vCPUs (AMD EPYC).", "Our DFT code, r²SCAN single point, 7 runs (12 atoms): from 16 s (128 k-points, light settings) to 95 s (128 k-points, spin-polarised, light settings) on 4 vCPUs (Intel Xeon), summing to 6.8 min.", "Our DFT code, r²SCAN single point, 4 runs: from 16 s (12 atoms, 320 k-points) to 35 s (24 atoms, 64 k-points, spin-polarised, light settings) on 16 vCPUs (Intel Xeon), summing to 1.8 min.", "Our DFT code, r²SCAN relaxation (12 atoms, 144 k-points, 4 steps): 14 s on 16 vCPUs (Intel Xeon).", "Our DFT code, r²SCAN single point with band energies (12 atoms, 160 k-points, bands at 141 k-points): 17 s on 16 vCPUs (AMD EPYC)."]}}